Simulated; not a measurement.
{"title": "HF turning NH₂ into NH₃, on bare TiN(100) (after 2 HF)", "sort": "an anion's removal by an acid", "process": "chemical etching, by neutral molecules or atoms in a vacuum, with no ions, light or solvent", "equation": "*Ti + *NH₂ + HF(g) → *Ti–F + NH₃(g)", "notation": "A star marks an atom that is bound to the rest of the solid, a dot a dangling bond, and (g) one molecule or atom in the gas. A cation is written with every halogen that touches it, shared ones included, and without its other anions, so that isn't its valence.", "surface": "bare TiN(100). The surface had already been through *Ti + *N + HF(g) → *Ti–F + *N–H. Then came *Ti + *NH + HF(g) → *Ti–F + *NH–H. Each earlier step gave the lowest such product that a search found, whatever its barrier.", "molecules": ["HF, hydrogen fluoride"], "series": [{"series": "A molecule parts over two of the surface's atoms (the etchant: HF; the proton's relay: none; the earlier steps: 2 × HF on one anion; the atoms to which its halves are drawn: a cation and NH₂)", "what_changes": "the surface and its site", "here": "bare TiN(100); Ti and NH₂"}, {"series": "A molecule parts over two of the surface's atoms (the etchant: HX; the proton's relay: none; the surface: bare TiN(100); the earlier steps: 2 × HX on one N; the atoms to which its halves are drawn: Ti and NH₂)", "what_changes": "the halogen X", "here": "F"}], "method": {"slab": "The slab was cut from the bulk crystal, with 4 atomic layers. The lowest 2 are held at the bulk's places. For this record DFT relaxed all but the 52 held atoms of the slab's 108 (Ti₅₂N₅₂H₂F₂), in a periodic cell of 10.77 by 10.77 Å at 90° (1.16 nm²) that is 22.5 Å high.", "dft": "Plane-wave PAW DFT, with a cutoff of 570 eV (around which the plane waves fade out), a 3×3 mesh of k-points centred on Γ, Gaussian smearing of 0.2 eV and a dipole correction. Each gas is one molecule in a box, at the same cutoff. Structures were converged on r²SCAN+rVV10's own forces, to 0.03 eV/Å unless a doubt says otherwise, by our optimiser, in which a learned potential only chooses the next point. Each energy is then a single point with a search for lower electronic states, magnetic ones included. The values in rev-vdW-DF2 and RPBE are such single points on r²SCAN+rVV10's structures, and not those methods' own minima or saddles. RPBE has no dispersion term, so can put a state that dispersion binds, as it does a large adsorbed molecule, far too high.", "search": "Paths were searched with the potential PET-MAD (PET-MAD-S 1.6, learned from r²SCAN without spin), with D3(BJ) added. From 6 choices of reacting atoms it relaxed 106 poses with the bonds half made, tried to climb from 15 of them to saddles, and drove the bonds from 10 other starts, and found 13 paths, repeats included. The choices were of these sorts: over two bonded atoms; over two atoms that aren't bonded. 4 of the lowest paths were then tried in DFT. The record gives one that runs downhill from the gas if there is one, and otherwise the lowest, preferring those without side reactions. Each saddle has a negative curvature in DFT, and was followed down on both sides. A lower path, or another reaction altogether, may exist. Any barrier between the gas and the path's start wasn't searched for in DFT. Beside those counts, a second search from 32 new starts, with another learned potential, offered DFT one further path. The lowest product was also sought by a second search, from new starts. DFT also relaxed an adsorbed form that was built from a like step's. That gave the adsorbed complex.", "zero_point_terms": "They are harmonic, from the vibrations of 19 atoms at and around the reacting bonds, with all the others held.", "warnings": "The optimiser's points go through the program's interface for dynamics, which can warn of a trajectory's energy whenever the search jumps to an unrelated structure. A real change of electronic state at a given structure shows against its single point, and is then listed as a doubt."}, "known_errors": ["This sort of step hasn't been checked against measurements. Where 17 saddles from the same search were set against experiments, mostly for small molecules on silicon and metals, r²SCAN+rVV10's energy from the gas was off by 0.38 eV on average (70% of their mean size), and too low in 16. In a related check of 14 measured bonds of H, O, Cl and I atoms to metals, r²SCAN+rVV10 overbound by a mean 12% (28% in the four with a halogen), where RPBE erred by 5%.", "In a random 44 steps with a whole barrier, a harder search from another seed moved that by a mean 0.04 eV (3%), and lowered no highest saddle by over 0.05 eV, but in two it found only a barrier 0.3 or 0.5 eV (5 or 48%) higher. Of eight with a partial or stray path, it lowered one by 1.05 eV (75% of those barriers' mean). Of 11 with no barrier, it gave a saddle in one. ", "Energies are electronic ones, extrapolated to no smearing, with no zero-point, thermal or entropy terms and no spin–orbit coupling. They hold for this slab and coverage, and the slab's size wasn't varied for this case.", "A surface that earlier steps prepared may not be in its lowest form. ", "In tests on other adsorbates, a slab of six layers bound them less strongly than this one, by a mean 0.09 eV in r²SCAN+rVV10 (1 to 11%)."], "doubts": ["Some of these results are doubtful; see the notes after them."], "reacting_bonds": {"mechanism_searched": "The molecule's F goes to Ti. Its H goes to NH₂, which leaves as NH₃.", "site_and_mechanism": "over two atoms that aren't bonded", "bonds_to_form": ["Ti79–F109", "N92–H110"], "bonds_to_break": ["F109–H110"], "bonds_free_to_break_or_stay": ["N92–Ti80", "N92–Ti84"]}, "outcome": "One saddle was found on the path. The step's largest rise is from the path's end to the products apart. In the adsorbed complex H110 is shared between the acid's own F109 and the surface's F107, at 1.18 and 1.12 Å, and F109 is also bonded to Ti89. That counts as adsorption, by a strong hydrogen bond.", "values": [{"quantity": "barrier, for a later part of the step", "definition": "The energy of the saddle less that of the path's start.", "eV": {"r²SCAN+rVV10": 0.45, "rev-vdW-DF2": 0.35, "RPBE": 0.46}, "agreement": "The slab's 2 methods with dispersion span 0.10 eV, or 22% of r²SCAN+rVV10's value.", "zero_point_term_to_add_eV": {"r²SCAN+rVV10": -0.03}}, {"quantity": "saddle's energy from the gas, for a later part of the step", "definition": "The energy of the saddle less that of the reactants apart. It's negative where the saddle lies below the gas's level.", "eV": {"r²SCAN+rVV10": -1.64, "rev-vdW-DF2": -1.55, "RPBE": -1.21}, "agreement": "The slab's 2 methods with dispersion agree on the sign, and span 0.09 eV, or 5% of r²SCAN+rVV10's value. RPBE, without dispersion, has the same sign as r²SCAN+rVV10.", "zero_point_term_to_add_eV": {"r²SCAN+rVV10": 0.12}}, {"quantity": "reverse barrier, for a part of the step", "definition": "The energy of the saddle less that of the path's end.", "eV": {"r²SCAN+rVV10": 0.47, "rev-vdW-DF2": 0.39, "RPBE": 0.21}, "agreement": "The slab's 2 methods with dispersion span 0.08 eV, or 17% of r²SCAN+rVV10's value.", "zero_point_term_to_add_eV": {"r²SCAN+rVV10": -0.01}}, {"quantity": "largest rise", "definition": "Each method's own largest rise from one state to a later one, between the reactants and the products, among the states that it calculated. In r²SCAN+rVV10 it's from the path's end to the products apart.", "eV": {"r²SCAN+rVV10": 1.47, "rev-vdW-DF2": 1.35, "RPBE": 1.04}, "agreement": "The slab's 2 methods with dispersion span 0.12 eV, or 8% of r²SCAN+rVV10's value.", "zero_point_term_to_add_eV": {"r²SCAN+rVV10": -0.12}}, {"quantity": "adsorption energy", "definition": "The energy of the adsorbed complex less that of the reactants apart. It's negative where the gas binds, before it reacts. Only places near the reacting sites were searched.", "eV": {"r²SCAN+rVV10": -1.17, "rev-vdW-DF2": -1.03, "RPBE": -0.65}, "agreement": "The slab's 2 methods with dispersion agree on the sign, and span 0.14 eV, or 12% of r²SCAN+rVV10's value. RPBE, without dispersion, has the same sign as r²SCAN+rVV10.", "zero_point_term_to_add_eV": {"r²SCAN+rVV10": 0.04}}, {"quantity": "reaction energy", "definition": "The energy of the products apart less that of the reactants apart. It's negative where the step releases energy. The surface after was relaxed from this path's end, and may not be in its lowest form.", "eV": {"r²SCAN+rVV10": -0.64, "rev-vdW-DF2": -0.59, "RPBE": -0.63}, "agreement": "The slab's 2 methods with dispersion agree on the sign, and span 0.05 eV, or 8% of r²SCAN+rVV10's value. RPBE, without dispersion, has the same sign as r²SCAN+rVV10.", "zero_point_term_to_add_eV": {"r²SCAN+rVV10": 0.02}}, {"quantity": "reaction energy to the lowest product found", "definition": "The same equation's energy, to the lowest product of a separate search over sites and conformers, which a learned potential proposed and DFT relaxed. No path to that product was calculated. This case's series take this value. Its route or site: over two atoms that aren't bonded. In it Ti80 is bonded to F107, N94, N93, N102, N67 and F109; Ti83 is bonded to F105, N95, N104, N96, N70 and F109; Ti84 is bonded to N97, N71, N96, N93 and F109; F109 is bonded to Ti58, Ti84, Ti79, Ti80 and Ti83. The lowest product also has Ti80–F107 formed, and Ti79–F107 parted, which its energy includes.", "eV": {"r²SCAN+rVV10": -0.73, "rev-vdW-DF2": -0.67, "RPBE": -0.72}, "agreement": "The slab's 2 methods with dispersion agree on the sign, and span 0.06 eV, or 8% of r²SCAN+rVV10's value. RPBE, without dispersion, has the same sign as r²SCAN+rVV10."}, {"quantity": "reaction energy before anything leaves", "definition": "The energy of the path's end less that of the reactants apart.", "eV": {"r²SCAN+rVV10": -2.11, "rev-vdW-DF2": -1.94, "RPBE": -1.42}, "agreement": "The slab's 2 methods with dispersion agree on the sign, and span 0.17 eV, or 8% of r²SCAN+rVV10's value. RPBE, without dispersion, has the same sign as r²SCAN+rVV10.", "zero_point_term_to_add_eV": {"r²SCAN+rVV10": 0.13}}, {"quantity": "desorption energy of what leaves", "definition": "The energy of the products apart less that of the path's end. It includes the surface's relaxation afterwards, and no barrier to it was searched for.", "eV": {"r²SCAN+rVV10": 1.47, "rev-vdW-DF2": 1.35, "RPBE": 0.79}, "agreement": "The slab's 2 methods with dispersion agree on the sign, and span 0.12 eV, or 8% of r²SCAN+rVV10's value. RPBE, without dispersion, has the same sign as r²SCAN+rVV10.", "zero_point_term_to_add_eV": {"r²SCAN+rVV10": -0.12}}], "notes": ["No rate is given, since the barrier or the vibrations that were calculated don't support one.", "rev-vdW-DF2's values are less sure, since the program warned of the path's start, the saddle and the path's end (density in vacuum).", "RPBE's values are less sure, since the program warned of the path's start, the saddle and the path's end (density in vacuum)."], "states": {"about": "All of these are r²SCAN+rVV10's, unless a key names another method. An atom's number is its place in the cell, and a bonded neighbour is any atom within about 1.3 times the sum of the covalent radii, which at a saddle can be a mere contact. Energies count from the surface before the step, with any arriving gas far away. An imaginary wavenumber is from DFT's curvature along a direction that the optimiser's model gave, so its size is a lower limit. Stiff vibrations are the harmonic ones above 1300 cm⁻¹, of the atoms around the reacting bonds alone. Where a molecule has no bound empty level, its LUMO is a state of its box. A d band's centre is taken from 10 eV below the Fermi level to 5 eV above. The dipole is the whole cell's, and is positive where its positive end is on top.", "in_order": [{"state": "the surface before the step", "is": "a minimum", "lengths_Å": {"N92–Ti80": 2.15, "N92–Ti84": 2.15}, "stiff_vibrations_per_cm": [1559, 3409, 3502], "bonded_neighbours_Å": {"Ti79": "F107 1.81, N101 1.97, N102 2.12, N104 2.13, N66 2.23", "Ti80": "N94 2.04, N67 2.08, N102 2.13, N92 2.15, N93 2.16", "Ti84": "N97 2.04, N71 2.08, N96 2.12, N92 2.15, N93 2.16", "N92": "H108 1.02, H106 1.02, Ti84 2.15, Ti80 2.15"}, "bader_charges_e": {"Ti79": 1.9, "Ti80": 1.8, "Ti84": 1.8, "N92": -1.36}, "work_function_eV": 3.63, "d_band_centres_from_the_fermi_level_eV": {"Ti79": 0.71, "Ti80": 0.71, "Ti84": 0.71}, "dipole_e_Å": -0.69}, {"state": "the arriving gas", "is": "a molecule of HF", "lengths_Å": {"F109–H110": 0.92}, "stiff_vibrations_per_cm": [4095], "bonded_neighbours_Å": {"F109": "H110 0.92", "H110": "F109 0.92"}, "bader_charges_e": {"F109": -0.72, "H110": 0.72}, "homo_lumo_gap_eV": {"r²SCAN+rVV10": 9.73}}, {"state": "the adsorbed complex", "is": "a minimum off the path, the lowest that was found with the gas whole or only sharing its H, which may lie at another site", "energy_eV": -1.17, "lengths_Å": {"F109–H110": 1.18, "F109–Ti89": 2.04, "H110–F107": 1.12}, "stiff_vibrations_per_cm": [1312, 1397, 1550, 3411, 3501], "bonded_neighbours_Å": {"Ti89": "F109 2.04, N76 2.10, N98 2.11, N97 2.13, N101 2.14, N102 2.18", "F107": "H110 1.12, Ti81 2.08", "F109": "H110 1.18, Ti89 2.04", "H110": "F107 1.12, F109 1.18"}, "bader_charges_e": {"Ti89": 1.94, "F107": -0.77, "F109": -0.77, "H110": 0.73, "sum over the atoms from the gas": -0.04}, "work_function_eV": 3.77, "dipole_e_Å": -0.79, "other_bonds_since_the_reactants": "Ti81–F107, Ti89–F109 and F107–H110 formed, and Ti79–F107 parted"}, {"state": "the path's start", "is": "a minimum", "energy_eV": -2.09, "lengths_Å": {"Ti79–F109": 3.58, "N92–H110": 1.02, "F109–H110": 1.84, "N92–Ti80": 3.59, "N92–Ti84": 2.21}, "stiff_vibrations_per_cm": [1623, 1668, 3334, 3404, 3555], "bonded_neighbours_Å": {"Ti79": "F107 1.79, N101 1.98, N102 2.13, N104 2.14, N66 2.25", "Ti80": "F109 1.84, N94 1.97, N102 2.12, N93 2.14, N67 2.21", "Ti84": "N97 1.96, N71 2.10, N96 2.12, N93 2.12, N92 2.21", "N92": "H106 1.01, H110 1.02, H108 1.02, Ti84 2.21", "F109": "Ti80 1.84", "H110": "N92 1.02"}, "bader_charges_e": {"Ti79": 1.9, "Ti80": 1.88, "Ti84": 1.78, "N92": -1.22, "F109": -0.71, "H110": 0.46, "sum over the atoms from the gas": -0.25}, "work_function_eV": 3.64, "dipole_e_Å": -0.71, "other_bonds_since_the_reactants": "Ti80–F109 formed"}, {"state": "the saddle", "is": "a saddle", "energy_eV": -1.64, "lengths_Å": {"Ti79–F109": 2.69, "N92–H110": 1.01, "F109–H110": 2.45, "N92–Ti80": 4.08, "N92–Ti84": 2.24}, "angles_deg": {"H110–F109–Ti79": 152, "F109–H110–N92": 84, "Ti80–N92–H110": 66, "Ti84–N92–H110": 111}, "imaginary_wavenumber_per_cm": 71, "stiff_vibrations_per_cm": [1635, 1657, 3339, 3522, 3585], "bonded_neighbours_Å": {"Ti79": "F107 1.81, N101 1.97, N102 2.13, N104 2.13, N66 2.30", "Ti80": "F109 1.97, N94 1.99, N67 2.02, N102 2.12, N93 2.14", "Ti84": "N97 1.99, N93 2.13, N96 2.13, N71 2.16, N92 2.24, F109 2.36", "N92": "H106 1.01, H110 1.01, H108 1.02, Ti84 2.24", "F109": "Ti80 1.97, Ti84 2.36", "H110": "N92 1.01"}, "bader_charges_e": {"Ti79": 1.97, "Ti80": 1.88, "Ti84": 1.86, "N92": -1.15, "F109": -0.82, "H110": 0.39}, "work_function_eV": 3.29, "dipole_e_Å": -0.48}, {"state": "the path's end", "is": "a minimum", "energy_eV": -2.11, "lengths_Å": {"Ti79–F109": 2.36, "N92–H110": 1.01, "F109–H110": 3.16, "N92–Ti80": 3.85, "N92–Ti84": 2.24}, "stiff_vibrations_per_cm": [1641, 1660, 3261, 3510, 3572], "bonded_neighbours_Å": {"Ti79": "F107 1.82, F109 2.36, N101 1.92, N104 2.13, N102 2.14, N66 2.22", "Ti80": "N94 1.93, N67 2.00, N102 2.10, N93 2.11, F109 2.27", "Ti84": "N97 1.92, N71 2.10, N96 2.12, N93 2.13, N92 2.24, F109 2.30", "N92": "H106 1.01, H110 1.01, H108 1.03, Ti84 2.24", "F109": "Ti58 2.26, Ti80 2.27, Ti84 2.30, Ti79 2.36, Ti83 2.40", "H110": "N92 1.01"}, "bader_charges_e": {"Ti79": 2.04, "Ti80": 1.81, "Ti84": 1.9, "N92": -1.17, "F109": -0.87, "H110": 0.38}, "work_function_eV": 3.13, "dipole_e_Å": -0.38, "other_bonds_since_the_reactants": "Ti58–F109, Ti80–F109, Ti83–F109 and Ti84–F109 formed"}, {"state": "the surface after the step", "is": "a minimum", "lengths_Å": {"Ti79–F109": 2.39}, "bonded_neighbours_Å": {"Ti79": "F107 1.81, F109 2.39, N101 1.92, N104 2.13, N102 2.14, N66 2.24", "Ti80": "N94 1.93, N67 2.01, N102 2.10, N93 2.11, F109 2.28", "Ti84": "N97 1.93, N71 2.01, N96 2.10, N93 2.11, F109 2.27", "F109": "Ti84 2.27, Ti58 2.27, Ti80 2.28, Ti83 2.39, Ti79 2.39"}, "bader_charges_e": {"Ti79": 2.04, "Ti80": 1.83, "Ti84": 1.83, "F109": -0.87}, "work_function_eV": 3.72, "dipole_e_Å": -0.75, "other_bonds_since_the_reactants": "Ti58–F109, Ti80–F109, Ti83–F109 and Ti84–F109 formed"}, {"state": "the leaving gas", "is": "a molecule of NH₃", "lengths_Å": {"N92–H110": 1.01}, "stiff_vibrations_per_cm": [1669, 1669, 3475, 3591, 3592], "bonded_neighbours_Å": {"N92": "H106 1.01, H108 1.01, H110 1.01", "H110": "N92 1.01"}, "bader_charges_e": {"N92": -1.05, "H110": 0.35}, "homo_lumo_gap_eV": {"r²SCAN+rVV10": 6.23}}]}, "structures": {"about": "Positions in Å of the reacting groups and the atoms that hold them, with the vacuum along +z. The minima and saddles are r²SCAN+rVV10's. The slab is periodic in its plane, so two bonded atoms may be printed a cell apart.", "the path's start": "Ti58 11.16 8.70 10.22; N66 9.12 8.29 10.28; N67 10.77 10.76 10.28; N71 13.25 9.11 10.27; Ti79 8.96 8.26 12.52; Ti80 10.73 10.93 12.48; Ti83 11.62 6.46 12.48; Ti84 13.42 9.14 12.36; N92 13.01 9.06 14.53; N93 12.84 11.19 12.35; N94 10.35 12.86 12.35; N96 13.68 7.04 12.35; N97 15.34 9.53 12.39; N101 7.03 7.86 12.35; N102 8.69 10.36 12.34; N104 9.53 6.20 12.34; H106 13.82 9.20 15.12; F107 9.20 8.30 14.30; H108 12.59 8.15 14.75; F109 10.81 10.74 14.31; H110 12.30 9.77 14.76", "the saddle": "Ti58 11.18 8.67 10.15; N66 9.13 8.29 10.29; N67 10.78 10.76 10.27; N71 13.24 9.11 10.27; Ti79 8.93 8.25 12.58; Ti80 10.75 10.88 12.29; Ti83 11.62 6.44 12.50; Ti84 13.38 9.16 12.42; N92 13.44 8.94 14.65; N93 12.86 11.22 12.37; N94 10.35 12.83 12.38; N96 13.67 7.05 12.35; N97 15.33 9.53 12.37; N101 7.02 7.86 12.35; N102 8.70 10.36 12.35; N104 9.53 6.21 12.36; H106 14.33 8.80 15.10; F107 8.93 8.25 14.38; H108 12.85 8.12 14.82; F109 11.24 9.34 13.41; H110 12.97 9.72 15.10", "the path's end": "Ti58 11.18 8.68 10.10; N66 9.13 8.29 10.32; N67 10.77 10.76 10.26; N71 13.24 9.11 10.28; Ti79 8.90 8.24 12.53; Ti80 10.72 10.97 12.25; Ti83 11.63 6.39 12.49; Ti84 13.47 9.15 12.37; N92 13.08 9.01 14.57; N93 12.82 11.17 12.41; N94 10.34 12.86 12.41; N96 13.68 7.04 12.36; N97 15.35 9.54 12.42; N101 7.02 7.86 12.41; N102 8.71 10.37 12.35; N104 9.53 6.21 12.35; H106 13.93 8.85 15.10; F107 9.25 8.40 14.31; H108 12.47 8.19 14.71; F109 11.20 8.75 12.35; H110 12.63 9.82 14.96"}, "notes_on_the_results": {"doubts": ["At the path's start F109–H110 parted already. No saddle was located for that, and one may lie higher.", "One of the adsorbed forms that were tried reacted as DFT relaxed it, by this step or another, so there may be a way with no barrier.", "By the path's start N92 has already moved by over 1 Å, with Ti80–N92 parted. No saddle was located for that, and one may lie higher.", "The program warned of the electronic state or energy of the path's start (density in vacuum).", "The program warned of the electronic state or energy of the saddle (density in vacuum).", "The program warned of the electronic state or energy of the path's end (density in vacuum)."]}, "run_times": ["search for the lowest product with the learned potential PET-MAD and D3(BJ), 3 runs (106 to 110 atoms): 204 to 310 s each on 16 vCPUs (AMD EPYC, Intel Xeon).", "r²SCAN+rVV10 relaxation, with the learned potential PET-MAD choosing the steps, 18 runs (104 to 110 atoms): 96 to 755 s each on 16 vCPUs (AMD EPYC, AMD EPYC 9755, Intel Xeon, Intel Xeon 6975P-C).", "r²SCAN+rVV10 single point, with a search for lower electronic states, 21 runs (104 to 110 atoms): 478 to 2,913 s each on 16 vCPUs (AMD EPYC, AMD EPYC 9755, Intel Xeon, Intel Xeon 6975P-C).", "r²SCAN+rVV10 relaxation of a molecule in the DFT code, with the learned potential PET-MAD choosing the steps, 3 runs (2 to 4 atoms): 11 to 61 s each on 8 vCPUs (AMD EPYC, Intel Xeon).", "r²SCAN+rVV10 single point of a molecule in the DFT code, with a search for lower electronic states, 3 runs (2 to 4 atoms): 17 to 37 s each on 8 vCPUs (AMD EPYC, Intel Xeon).", "relaxations with the learned potential PET-MAD and D3(BJ), 2 runs (106 to 108 atoms): 80 to 180 s each on 8 vCPUs (AMD EPYC, Intel Xeon).", "search for the step's paths with the learned potential PET-MAD and D3(BJ) (110 atoms): 2,873 s on 16 vCPUs (AMD EPYC).", "starts for a second search with the learned potential PET-MAD and D3(BJ) (110 atoms): 262 s on 8 vCPUs (AMD EPYC).", "searches for saddles and their ends with a learned potential, and not DFT (110 atoms): 71 s on one shared H100.", "single points on a second search's paths with the learned potential PET-MAD and D3(BJ) (110 atoms): 80 s on 4 vCPUs (AMD EPYC).", "r²SCAN+rVV10 search for saddles and their ends in the DFT code, with the learned potential PET-MAD choosing the steps (110 atoms): 2,747 s on 16 vCPUs (AMD EPYC).", "first guesses at the step's saddles with the learned potential PET-MAD and D3(BJ) (110 atoms): 307 s on 16 vCPUs (AMD EPYC).", "relaxations with a learned potential, and not DFT (106 atoms): 19 s on one shared H100.", "checks of the proposed structures with the learned potential PET-MAD and D3(BJ) (110 atoms): 29 s on 8 vCPUs (Intel Xeon).", "rev-vdW-DF2 single point, with a search for lower electronic states, 3 runs (106 to 110 atoms): 537 to 907 s each on 16 vCPUs (AMD EPYC 9755, Intel Xeon).", "RPBE single point, with a search for lower electronic states, 3 runs (106 to 110 atoms): 646 to 847 s each on 16 vCPUs (AMD EPYC 9755, Intel Xeon).", "rev-vdW-DF2 single point of a molecule in the DFT code, with a search for lower electronic states, 2 runs (2 to 4 atoms): 9 to 10 s each on 8 vCPUs (AMD EPYC).", "RPBE single point of a molecule in the DFT code, with a search for lower electronic states, 2 runs (2 to 4 atoms): 6 to 7 s each on 8 vCPUs (AMD EPYC).", "rev-vdW-DF2 single points on 4 structures in the DFT code, with a search for lower electronic states (110 atoms): 4,423 s on 16 vCPUs (Intel Xeon).", "RPBE single points on 4 structures in the DFT code, with a search for lower electronic states (110 atoms): 2,693 s on 16 vCPUs (Intel Xeon).", "r²SCAN+rVV10 force constants by finite differences in the DFT code, 6 runs (106 to 110 atoms): 3,346 to 11,645 s each on 16 vCPUs (AMD EPYC, AMD EPYC 9755, Intel Xeon).", "r²SCAN+rVV10 force constants by finite differences in the DFT code, 2 runs (2 to 4 atoms): 25 to 42 s each on 8 vCPUs (AMD EPYC)."]}